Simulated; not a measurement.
{"title": "First ligand exchange, on β-Si₃N₄(0001) with 6.0 NH₂ and 6.0 NH per nm²: ZrCp(NMe₂)₃ binds at N–H and loses NMe₂ as HNMe₂", "sort": "first ligand exchange", "process": "Steps of this sort occur in a precursor's half-cycle of atomic layer deposition. These molecules and this surface are one of many combinations that were calculated for comparison, and need not be a working process.", "equation": "N–H* + ZrCp(NMe₂)₃ → N–Zr(C₅H₅)(NMe₂)₂* + HNMe₂", "notation": "A star marks what is bound to the surface. Cp is cyclopentadienyl and NMe₂ is dimethylamido.", "surface": "β-Si₃N₄(0001) with 6.0 NH₂ and 6.0 NH per nm²", "molecules": ["ZrCp(NMe₂)₃, (cyclopentadienyl)tris(dimethylamido)zirconium", "HNMe₂, dimethylamine"], "series": [{"series": "on several surfaces: ZrCp(NMe₂)₃ binds at X–H and loses NMe₂ as HNMe₂", "what_changes": "the surface", "here": "β-Si₃N₄(0001) with 6.0 NH₂ and 6.0 NH per nm²"}, {"series": "on β-Si₃N₄(0001) with 6.0 NH₂ and 6.0 NH per nm²: M(C₅H₅)(NMe₂)₃ binds at N–H and loses NMe₂ as HNMe₂", "what_changes": "the central atom M", "here": "Zr"}, {"series": "on β-Si₃N₄(0001) with 6.0 NH₂ and 6.0 NH per nm²: a precursor of Zr binds at N–H and loses NMe₂ as HNMe₂", "what_changes": "the rest of the precursor", "here": "ZrCp(NMe₂)₃"}, {"series": "on β-Si₃N₄(0001) with 6.0 NH₂ and 6.0 NH per nm²: ZrCp(NMe₂)₃ binds at N–H and loses L as HL", "what_changes": "which ligand L reacts", "here": "NMe₂"}, {"series": "on β-Si₃N₄(0001) with 6.0 NH₂ and 6.0 NH per nm²: ZrCp(NMe₂)₃ loses one NMe₂ after another, the first as it arrives from the gas", "what_changes": "the number of ligands already lost", "here": 0}], "method": {"slab": "The slab was cut from the bulk crystal, with five atomic planes. Its lowest layers are held at the bulk's places, and their cut bonds are capped with H. Its top was annealed with the learned potential PET-MAD-S 1.6, and r²SCAN+rVV10 then chose among several forms. The cell has r²SCAN+rVV10's own lattice constants. The crystal's own narrow channels run straight through the slab, to its held back. For this record DFT relaxed all but the 60 held atoms of the slab's 159 (Si₄₅N₆₉H₄₅), in a periodic cell of 13.16 by 13.16 Å at 120° (1.50 nm²) that is 30 Å high.", "dft": "Plane-wave PAW DFT in our DFT code, with a cutoff of 510 eV (around which the plane waves fade out), the Γ point alone, Gaussian smearing of 0.01 eV and a dipole correction. Each gas is one molecule in a box, at the same cutoff. Structures were converged on r²SCAN+rVV10's own forces, to 0.03 eV/Å unless a doubt says otherwise, by our optimiser, in which a learned potential only chooses the next point. Each energy is then a single point with a search for lower electronic states, magnetic ones included. The values in HSE06-D3(BJ), rev-vdW-DF2, RPBE and ωB97M-V are such single points on r²SCAN+rVV10's structures, and not those methods' own minima or saddles. RPBE has no dispersion term, so can put a state that dispersion binds, as it does a large adsorbed molecule, far too high.", "search": "Paths were searched with the potential PET-MAD (PET-MAD-S 1.6, learned from r²SCAN without spin), with D3(BJ) added. From 18 choices of reacting atoms it relaxed 224 poses with the bonds half made, tried to climb from 32 of them to saddles, and drove the bonds from 20 other starts, and found 42 paths, repeats included. The choices were of these sorts: at an NH₂ bonded to one Si, with that group's own hydrogen; at an NH bonded to two Si, with that group's own hydrogen; at an NH₂ bonded to one Si, with the proton of a neighbour, an NH bonded to two Si; at an NH bonded to two Si, with the proton of a neighbour, an NH₂ bonded to one Si; at an NH bonded to two Si, with that group's own hydrogen, from a start that also touches an NH₂ bonded to one Si; at an NH₂ bonded to one Si, with that group's own hydrogen, from a start that also touches an NH bonded to two Si; at an NH₂ bonded to one Si, with that group's own hydrogen, from a start that also touches an NH₂ bonded to one Si. A second learned potential made 187 further searches for saddles and relaxed 200 poses of the adsorbed gas. The path that is given began as the second potential's proposal. 10 of the lowest paths were then tried in DFT. The record gives one that runs downhill from the gas if there is one, and otherwise the lowest, preferring those without side reactions. Each saddle has a negative curvature in DFT, and was followed down on both sides. A lower path, or another reaction altogether, may exist. Any barrier between the gas and the path's start wasn't searched for in DFT.", "zero_point_terms": "They are harmonic, from the vibrations of 18 atoms at and around the reacting bonds, with all the others held. Each is for r²SCAN+rVV10's own states, and needn't suit a method whose value is between others. None is given for a value whose free molecule isn't wholly among those atoms.", "warnings": "The optimiser's points go through the program's interface for dynamics, which can warn of a trajectory's energy whenever the search jumps to an unrelated structure. A real change of electronic state at a given structure shows against its single point, and is then listed as a doubt."}, "known_errors": ["This sort of step missed our check against measurements. Against 4 measured apparent activation energies, of silanes with silica's OH and of water with Al–CH₃, with zero-point terms added, r²SCAN+rVV10 was off by 0.27 eV on average (31% of their mean size), and too low in 2. On the same structures the error was 0.26 eV (30%) in HSE06-D3(BJ), 0.28 eV (33%) in rev-vdW-DF2, 0.48 eV (56%) in RPBE. Of 5 differences over 0.3 eV between those cases, r²SCAN+rVV10 had the right sign in 3, and was off by 0.45 eV (55%) on average. One reference was measured in supercritical CO₂, and one is our slope through two measured rates. No barrier of a metal precursor, or on a nitride, was checked. As a rough test of energies, one molecule's ligand exchanges in r²SCAN+rVV10 released this share of a whole cycle's measured heat, which includes the film's condensation: 72% for Al₂O₃.", "In 97 random steps of this kind, searched with one potential, a second search with twice the tries found a path more than 0.1 eV lower, or one with no barrier, in 16, where barriers averaged 0.9 eV. Three slower ones hadn't ended, and neither search can find a mechanism that wasn't among its routes.", "On our structures, mostly of non-metals, VASP's single points repeated 133 of r²SCAN+rVV10's barriers to 0.008 eV on average (1% of their mean size), and 159 reaction energies to 0.012 eV (1%). A finer k-mesh moved such values by under 0.01 eV on average (under 1%), and by 0.17 eV at most.", "Energies are electronic ones, extrapolated to no smearing, with no zero-point, thermal or entropy terms and no spin–orbit coupling. They hold for this slab and coverage, and the slab's size wasn't varied for this case."], "doubts": ["Some of these results are doubtful; see the notes after them."], "reacting_bonds": {"site_and_mechanism": "at an NH₂ bonded to one Si, with that group's own hydrogen, from a start that also touches an NH₂ bonded to one Si (as the search began, since a pair that it drew together doesn't meet on the path)", "bonds_to_form": ["H147–N172", "Zr160–N143"], "bonds_to_break": ["N143–H147"], "pairs_that_the_search_drew_together": ["Zr160–N134"], "bonds_free_to_break_or_stay": ["Zr160–N172"]}, "outcome": "One saddle was found on the path.", "values": [{"quantity": "barrier", "definition": "The energy of the saddle less that of the adsorbed complex. The path itself starts 0.17 eV above the latter, and no barrier between those two was calculated.", "eV": {"r²SCAN+rVV10": 1.08, "HSE06-D3(BJ)": 1.1, "rev-vdW-DF2": 1.17, "RPBE": 1.95, "ωB97M-V": 1.12}, "agreement": "The slab's 4 methods with dispersion span 0.09 eV, or 8% of r²SCAN+rVV10's value.", "zero_point_term_to_add_eV": {"r²SCAN+rVV10": -0.1}}, {"quantity": "saddle's energy from the gas", "definition": "The energy of the saddle less that of the reactants apart. It's negative where the saddle lies below the gas's level.", "eV": {"r²SCAN+rVV10": 0.15, "HSE06-D3(BJ)": 0.14, "rev-vdW-DF2": 0.38, "RPBE": 2.45, "ωB97M-V": 0.16}, "agreement": "The slab's 4 methods with dispersion agree on the sign, and span 0.24 eV, or 160% of r²SCAN+rVV10's value. RPBE, without dispersion, has the same sign as r²SCAN+rVV10."}, {"quantity": "reverse barrier", "definition": "The energy of the saddle less that of the path's end.", "eV": {"r²SCAN+rVV10": 0.28, "HSE06-D3(BJ)": 0.31, "rev-vdW-DF2": 0.24, "RPBE": 0.12, "ωB97M-V": 0.44}, "agreement": "The slab's 4 methods with dispersion span 0.20 eV, or 71% of r²SCAN+rVV10's value.", "zero_point_term_to_add_eV": {"r²SCAN+rVV10": -0.15}}, {"quantity": "largest rise", "definition": "Each method's own largest rise from one state to a later one, between the reactants and the products, among the states that it calculated. In r²SCAN+rVV10 it's from the adsorbed complex to the saddle.", "eV": {"r²SCAN+rVV10": 1.08, "HSE06-D3(BJ)": 1.1, "rev-vdW-DF2": 1.17, "RPBE": 2.45, "ωB97M-V": 1.12}, "agreement": "The slab's 4 methods with dispersion span 0.09 eV, or 8% of r²SCAN+rVV10's value.", "zero_point_term_to_add_eV": {"r²SCAN+rVV10": -0.1}}, {"quantity": "adsorption energy", "definition": "The energy of the adsorbed complex less that of the reactants apart. It's negative where the gas binds, before it reacts. Only places near the reacting sites were searched.", "eV": {"r²SCAN+rVV10": -0.93, "HSE06-D3(BJ)": -0.97, "rev-vdW-DF2": -0.79, "RPBE": 0.51, "ωB97M-V": -0.96}, "agreement": "The slab's 4 methods with dispersion agree on the sign, and span 0.18 eV, or 19% of r²SCAN+rVV10's value. RPBE, without dispersion, has the opposite sign to r²SCAN+rVV10."}, {"quantity": "reaction energy", "definition": "The energy of the products apart less that of the reactants apart. It's negative where the step releases energy. The surface after was relaxed from this path's end, and may not be in its lowest form.", "eV": {"r²SCAN+rVV10": -0.44, "HSE06-D3(BJ)": -0.64, "rev-vdW-DF2": -0.32, "RPBE": 0.65, "ωB97M-V": -0.54}, "agreement": "The slab's 4 methods with dispersion agree on the sign, and span 0.32 eV, or 73% of r²SCAN+rVV10's value. RPBE, without dispersion, has the opposite sign to r²SCAN+rVV10."}, {"quantity": "reaction energy to the lowest product found", "definition": "The same equation's energy, to the lowest product of a separate search over sites and conformers, which a learned potential proposed and DFT relaxed. No path to that product was calculated. This case's series take this value. Its route or site, before it relaxed: at an NH₂ bonded to one Si, with that group's own hydrogen, from a start that also touches an NH bonded to two Si. In it N99 is bonded to H132, Si72 and Si85; N151 is bonded to H157, Si91 and Zr160.", "eV": {"r²SCAN+rVV10": -0.53, "HSE06-D3(BJ)": -0.71, "rev-vdW-DF2": -0.37, "RPBE": 0.66, "ωB97M-V": -0.66}, "agreement": "The slab's 4 methods with dispersion agree on the sign, and span 0.34 eV, or 64% of r²SCAN+rVV10's value. RPBE, without dispersion, has the opposite sign to r²SCAN+rVV10."}, {"quantity": "reaction energy before anything leaves", "definition": "The energy of the path's end less that of the reactants apart.", "eV": {"r²SCAN+rVV10": -0.13, "HSE06-D3(BJ)": -0.17, "rev-vdW-DF2": 0.14, "RPBE": 2.33, "ωB97M-V": -0.28}, "agreement": "The slab's 4 methods with dispersion disagree on the sign, and span 0.42 eV, or 323% of r²SCAN+rVV10's value. RPBE, without dispersion, has the opposite sign to r²SCAN+rVV10."}, {"quantity": "desorption energy of what leaves", "definition": "The energy of the products apart less that of the path's end. It includes the surface's relaxation afterwards, and no barrier to it was searched for.", "eV": {"r²SCAN+rVV10": -0.31, "HSE06-D3(BJ)": -0.46, "rev-vdW-DF2": -0.46, "RPBE": -1.69, "ωB97M-V": -0.26}, "agreement": "The slab's 4 methods with dispersion agree on the sign, and span 0.20 eV, or 65% of r²SCAN+rVV10's value. RPBE, without dispersion, has the same sign as r²SCAN+rVV10.", "zero_point_term_to_add_eV": {"r²SCAN+rVV10": -0.08}}], "rate_constants": {"about": "log₁₀ of rates in s⁻¹ over one saddle at one site, by harmonic transition-state theory. Each takes its method's energies, and r²SCAN+rVV10's quantum vibrations of the atoms that the zero-point terms cover, with those under 50 cm⁻¹ raised to that. The spread is that of the methods with dispersion. It isn't the whole error, since tunnelling, other paths, anharmonic motion and the other atoms' entropy are left out. None is given where a barrier is too low for the theory, or from a molecule that the method binds by under 3kT. They haven't been checked against measurements, and aren't rates of growth or etching.", "tables": [{"of": "From the adsorbed complex over the saddle. The molecule can desorb instead, so this doesn't rank gases by how readily they react.", "rates": [{"celsius": 100, "log10_per_second": {"r²SCAN+rVV10": -0.9, "HSE06-D3(BJ)": -1.1, "rev-vdW-DF2": -2.0, "RPBE": null, "ωB97M-V": -1.4}, "spread_in_decades": 1.1}, {"celsius": 200, "log10_per_second": {"r²SCAN+rVV10": 2.0, "HSE06-D3(BJ)": 1.7, "rev-vdW-DF2": 1.1, "RPBE": null, "ωB97M-V": 1.5}, "spread_in_decades": 0.9}, {"celsius": 300, "log10_per_second": {"r²SCAN+rVV10": 3.8, "HSE06-D3(BJ)": 3.6, "rev-vdW-DF2": 3.1, "RPBE": null, "ωB97M-V": 3.5}, "spread_in_decades": 0.7}, {"celsius": 400, "log10_per_second": {"r²SCAN+rVV10": 5.1, "HSE06-D3(BJ)": 5.0, "rev-vdW-DF2": 4.5, "RPBE": null, "ωB97M-V": 4.8}, "spread_in_decades": 0.6}]}]}, "states": {"about": "All of these are r²SCAN+rVV10's, unless a key names another method. An atom's number is its place in the cell, and a bonded neighbour is any atom within about 1.3 times the sum of the covalent radii, which at a saddle can be a mere contact. Energies count from the surface before the step, with any arriving gas far away. An imaginary wavenumber is from DFT's curvature along a direction that the optimiser's model gave, so its size is a lower limit. Stiff vibrations are the harmonic ones above 1300 cm⁻¹, of the atoms around the reacting bonds alone. A slab's gap and edges are those of the whole thin slab at its k-points, surface states and underside included, so they aren't the material's own. Where a molecule has no bound empty level, its LUMO is a state of its box. The dipole is the whole cell's, and is positive where its positive end is on top.", "in_order": [{"state": "the surface before the step", "is": "a minimum", "lengths_Å": {"N143–H147": 1.01}, "stiff_vibrations_per_cm": [1532, 1537, 3524, 3525, 3624, 3625], "bonded_neighbours_Å": {"N134": "H140 1.01, H137 1.01, Si86 1.73", "N143": "H149 1.01, H147 1.01, Si89 1.73", "H147": "N143 1.01"}, "bader_charges_e": {"N134": -1.57, "N143": -1.57, "H147": 0.36}, "gap_eV": {"r²SCAN+rVV10": 3.73, "HSE06-D3(BJ)": 4.21}, "band_edges_from_the_vacuum_eV": {"r²SCAN+rVV10": {"highest_filled": -4.25, "lowest_empty": -0.52}, "HSE06-D3(BJ)": {"highest_filled": -4.84, "lowest_empty": -0.63}}, "dipole_e_Å": 0.76}, {"state": "the arriving gas", "is": "a molecule of ZrC₁₁H₂₃N₃", "lengths_Å": {"Zr160–N172": 2.06}, "bonded_neighbours_Å": {"Zr160": "N190 2.06, N172 2.06, N181 2.07, C164 2.54, C165 2.56, C163 2.57, C162 2.59, C161 2.59", "N172": "C173 1.44, C171 1.46, Zr160 2.06"}, "bader_charges_e": {"Zr160": 2.31, "N172": -1.24}, "homo_lumo_gap_eV": {"r²SCAN+rVV10": 3.54, "HSE06-D3(BJ)": 4.41}}, {"state": "the adsorbed complex", "is": "a minimum off the path, the lowest that was found with the gas whole, which may lie at another site", "energy_eV": -0.93, "lengths_Å": {"Zr160–N172": 2.07, "N172–H137": 2.31, "N181–H147": 2.31}, "bonded_neighbours_Å": {"H137": "N134 1.01", "H147": "N143 1.01", "Zr160": "N190 2.07, N181 2.07, N172 2.07, C164 2.58, C165 2.58, C161 2.58, C162 2.58, C163 2.59", "N172": "C171 1.45, C173 1.45, Zr160 2.07", "N181": "C182 1.45, C180 1.45, Zr160 2.07"}, "bader_charges_e": {"H137": 0.39, "H147": 0.39, "Zr160": 2.29, "N172": -1.24, "N181": -1.24, "sum over the atoms from the gas": 0.02}, "gap_eV": {"r²SCAN+rVV10": 3.17, "HSE06-D3(BJ)": 3.87}, "dipole_e_Å": 0.79}, {"state": "the path's start", "is": "a minimum", "energy_eV": -0.76, "lengths_Å": {"H147–N172": 2.38, "Zr160–N143": 4.42, "N143–H147": 1.01, "Zr160–N134": 4.31, "Zr160–N172": 2.09}}, {"state": "the saddle", "is": "a saddle", "energy_eV": 0.15, "lengths_Å": {"H147–N172": 1.27, "Zr160–N143": 2.55, "N143–H147": 1.34, "Zr160–N134": 4.48, "Zr160–N172": 2.29}, "angles_deg": {"N143–H147–N172": 150, "Zr160–N172–H147": 77, "H147–N143–Zr160": 66, "N172–Zr160–N143": 62}, "imaginary_wavenumber_per_cm": 1167, "bonded_neighbours_Å": {"N134": "H140 1.00, H137 1.01, Si86 1.71", "N143": "H149 1.02, H147 1.34, Si89 1.74, Zr160 2.55", "H147": "N172 1.27, N143 1.34, Zr160 2.35", "Zr160": "N190 2.06, N181 2.13, N172 2.29, N143 2.55, H147 2.35, C161 2.51, C165 2.53, C164 2.55, C162 2.55, C163 2.57, C191 2.82", "N172": "H147 1.27, C171 1.46, C173 1.47, Zr160 2.29"}, "bader_charges_e": {"N134": -1.62, "N143": -1.75, "H147": 0.47, "Zr160": 2.33, "N172": -1.22}, "gap_eV": {"r²SCAN+rVV10": 3.08, "HSE06-D3(BJ)": 3.99}, "dipole_e_Å": 0.62}, {"state": "the path's end", "is": "a minimum", "energy_eV": -0.13, "lengths_Å": {"H147–N172": 1.02, "Zr160–N143": 2.32, "N143–H147": 2.14, "Zr160–N134": 4.47, "Zr160–N172": 2.44}, "bonded_neighbours_Å": {"N134": "H140 1.00, H137 1.01, Si86 1.71", "N143": "H149 1.02, Si89 1.72, Zr160 2.32", "H147": "N172 1.02", "Zr160": "N190 2.05, N181 2.19, N143 2.32, N172 2.44, C161 2.50, C165 2.54, C162 2.55, C164 2.57, C163 2.57, C191 2.77", "N172": "H147 1.02, C171 1.47, C173 1.48, Zr160 2.44"}, "bader_charges_e": {"N134": -1.63, "N143": -1.81, "H147": 0.41, "Zr160": 2.34, "N172": -1.12}, "gap_eV": {"r²SCAN+rVV10": 3.08, "HSE06-D3(BJ)": 3.84}, "dipole_e_Å": 0.61}, {"state": "the surface after the step", "is": "a minimum", "lengths_Å": {"Zr160–N143": 2.09, "Zr160–N134": 4.31}, "stiff_vibrations_per_cm": [1540, 3332, 3482, 3629], "bonded_neighbours_Å": {"N134": "H140 1.01, H137 1.01, Si86 1.72", "N143": "H149 1.03, Si89 1.73, Zr160 2.09", "Zr160": "N181 2.07, N143 2.09, N190 2.09, C161 2.52, C165 2.54, C162 2.55, C164 2.57, C163 2.57"}, "bader_charges_e": {"N134": -1.6, "N143": -1.8, "Zr160": 2.32}, "gap_eV": {"r²SCAN+rVV10": 3.17, "HSE06-D3(BJ)": 4.04}, "band_edges_from_the_vacuum_eV": {"r²SCAN+rVV10": {"highest_filled": -4.26, "lowest_empty": -1.09}, "HSE06-D3(BJ)": {"highest_filled": -4.84, "lowest_empty": -0.8}}, "dipole_e_Å": 0.75}, {"state": "the leaving gas", "is": "a molecule of C₂H₇N", "lengths_Å": {"H147–N172": 1.01}, "bonded_neighbours_Å": {"H147": "N172 1.01", "N172": "H147 1.01, C171 1.45, C173 1.45"}, "bader_charges_e": {"H147": 0.34, "N172": -1.03}, "homo_lumo_gap_eV": {"r²SCAN+rVV10": 5.14, "HSE06-D3(BJ)": 5.59}}]}, "structures": {"about": "Positions in Å of the reacting groups and the atoms that hold them, with the vacuum along +z. The slab is periodic in its plane, so two bonded atoms may be printed a cell apart. The minima and saddles are r²SCAN+rVV10's.", "the path's start": "Si86 1.54 9.81 13.01; Si89 3.89 11.62 13.02; N134 2.12 8.98 14.41; H137 1.99 9.50 15.27; H140 1.81 8.02 14.51; N143 4.32 12.53 14.42; H147 3.83 12.29 15.28; H149 5.29 12.76 14.57; Zr160 2.86 10.82 18.23; C161 5.33 10.55 18.70; C162 5.19 10.22 17.33; C163 4.43 9.03 17.24; C164 4.09 8.63 18.56; C165 4.65 9.57 19.46; H166 5.84 11.41 19.09; H167 5.57 10.78 16.49; H168 4.13 8.54 16.32; H169 3.51 7.77 18.84; H170 4.57 9.54 20.54; C171 4.44 13.56 17.42; N172 3.23 12.76 17.53; C173 2.08 13.64 17.43; H174 4.41 14.19 16.52; H175 4.55 14.23 18.29; H176 5.33 12.93 17.36; H177 2.12 14.43 18.20; H178 1.14 13.10 17.58; H179 2.03 14.13 16.45; C180 1.24 10.44 20.85; N181 2.04 11.35 20.06; C182 2.54 12.44 20.86; H183 1.82 9.99 21.68; H184 0.38 10.95 21.30; H185 0.86 9.62 20.23; H186 1.72 13.01 21.32; H187 3.18 12.08 21.69; H188 3.13 13.12 20.25; C189 1.00 8.32 17.28; N190 1.24 9.73 17.50; C191 -0.04 10.43 17.47; H192 0.37 8.15 16.39; H193 0.47 7.86 18.13; H194 1.93 7.77 17.13; H195 -0.49 10.42 16.47; H196 -0.76 9.97 18.16; H197 0.07 11.47 17.77", "the saddle": "Si86 1.54 9.79 13.02; Si89 3.90 11.61 13.11; N134 2.12 8.97 14.40; H137 2.46 9.49 15.19; H140 1.89 8.01 14.58; N143 4.33 12.34 14.63; H147 3.68 13.29 15.32; H149 5.28 12.68 14.53; Zr160 4.17 11.86 17.13; C161 6.62 12.25 17.46; C162 6.55 11.19 16.52; C163 6.00 10.07 17.17; C164 5.75 10.42 18.52; C165 6.14 11.76 18.70; H166 6.99 13.25 17.27; H167 6.83 11.25 15.48; H168 5.77 9.12 16.72; H169 5.31 9.79 19.27; H170 6.07 12.33 19.61; C171 4.53 14.98 16.26; N172 3.52 13.94 16.40; C173 2.20 14.46 16.77; H174 4.20 15.77 15.59; H175 4.80 15.44 17.22; H176 5.44 14.56 15.83; H177 2.24 15.53 16.95; H178 1.83 13.98 17.69; H179 1.46 14.28 15.98; C180 3.09 11.66 20.03; N181 3.36 12.59 18.96; C182 3.63 13.88 19.54; H183 3.95 11.56 20.72; H184 2.25 12.01 20.65; H185 2.85 10.67 19.66; H186 2.78 14.24 20.14; H187 4.50 13.86 20.23; H188 3.84 14.63 18.78; C189 2.86 8.88 17.61; N190 2.88 10.25 17.17; C191 1.54 10.82 17.15; H192 2.20 8.27 16.98; H193 2.49 8.79 18.64; H194 3.86 8.44 17.57; H195 0.90 10.32 16.41; H196 1.06 10.76 18.14; H197 1.57 11.88 16.89", "the path's end": "Si86 1.54 9.80 13.02; Si89 3.90 11.62 13.14; N134 2.10 8.97 14.41; H137 2.49 9.49 15.18; H140 1.90 8.00 14.59; N143 4.29 12.40 14.63; H147 3.07 13.96 15.43; H149 5.23 12.78 14.50; Zr160 4.15 12.05 16.92; C161 6.60 12.49 17.15; C162 6.52 11.35 16.30; C163 6.01 10.29 17.06; C164 5.80 10.74 18.39; C165 6.17 12.10 18.44; H166 6.94 13.47 16.86; H167 6.75 11.33 15.25; H168 5.79 9.30 16.70; H169 5.39 10.16 19.20; H170 6.12 12.74 19.31; C171 4.34 15.24 16.30; N172 3.24 14.25 16.39; C173 1.99 14.76 16.99; H174 3.97 16.20 15.95; H175 4.84 15.36 17.26; H176 5.06 14.89 15.56; H177 2.06 15.83 17.21; H178 1.77 14.23 17.91; H179 1.16 14.61 16.29; C180 3.20 11.82 19.88; N181 3.38 12.80 18.83; C182 3.65 14.05 19.48; H183 4.09 11.73 20.54; H184 2.37 12.12 20.55; H185 2.98 10.83 19.49; H186 2.84 14.34 20.16; H187 4.57 14.02 20.10; H188 3.78 14.88 18.78; C189 2.94 9.04 17.58; N190 2.94 10.40 17.07; C191 1.60 10.96 17.06; H192 2.27 8.40 17.00; H193 2.58 9.01 18.62; H194 3.94 8.61 17.54; H195 0.95 10.46 16.34; H196 1.14 10.94 18.06; H197 1.64 12.03 16.77"}, "notes_on_the_results": {"doubts": ["The products apart lie below the path's end, so the surface or the molecule has rearranged, and the desorption energy is no plain binding energy."]}, "run_times": ["search for the step's paths with the learned potential PET-MAD and D3(BJ) (197 atoms): 7,311 s on 16 vCPUs (Intel Xeon).", "first guesses at the step's saddles with the learned potential PET-MAD and D3(BJ) (197 atoms): 651 s on 16 vCPUs (Intel Xeon).", "searches for saddles and their ends with a learned potential, and not DFT, 3 runs (197 atoms): 45 to 276 s each on one shared H100.", "turning groups about their bonds, with no energies: 6 s on 4 vCPUs (AMD EPYC).", "relaxations with a learned potential, and not DFT, 2 runs (187 to 197 atoms): 43 to 83 s each on one shared H100.", "checks of the proposed structures with the learned potential PET-MAD and D3(BJ), 2 runs (197 atoms): 93 to 578 s each on 8 vCPUs (AMD EPYC, Intel Xeon).", "r²SCAN+rVV10 relaxation in our DFT code, with the learned potential PET-MAD choosing the steps, 11 runs (159 to 197 atoms): 35 to 197 s each on 16 vCPUs (AMD EPYC, Intel Xeon).", "r²SCAN+rVV10 single point in our DFT code, with a search for lower electronic states, 14 runs (159 to 197 atoms): 53 to 162 s each on 16 vCPUs (AMD EPYC, Intel Xeon).", "r²SCAN+rVV10 relaxation of a molecule in our DFT code, with the learned potential PET-MAD choosing the steps (38 atoms): 77 s on 16 vCPUs (AMD EPYC).", "r²SCAN+rVV10 single point of a molecule in our DFT code, with a search for lower electronic states (38 atoms): 36 s on 16 vCPUs (AMD EPYC).", "r²SCAN+rVV10 search for saddles and their ends in our DFT code, with the learned potential PET-MAD choosing the steps (197 atoms): 5,573 s on 16 vCPUs (Intel Xeon).", "search for the lowest product with the learned potential PET-MAD and D3(BJ) (197 atoms): 1,132 s on 16 vCPUs (AMD EPYC).", "r²SCAN+rVV10 relaxation of a molecule in our DFT code, with the learned potential PET-MAD choosing the steps, 2 runs (10 atoms): 27 to 30 s each on 8 vCPUs (AMD EPYC).", "r²SCAN+rVV10 single point of a molecule in our DFT code, with a search for lower electronic states, 2 runs (10 atoms): 24 to 32 s each on 8 vCPUs (AMD EPYC, Intel Xeon).", "rev-vdW-DF2 single point in our DFT code, with a search for lower electronic states, 2 runs (159 to 187 atoms): 37 to 112 s each on 16 vCPUs (AMD EPYC, Intel Xeon).", "RPBE single point in our DFT code, with a search for lower electronic states, 2 runs (159 to 187 atoms): 23 to 48 s each on 16 vCPUs (AMD EPYC, Intel Xeon).", "HSE06-D3(BJ) single point in our DFT code, with a search for lower electronic states, 2 runs (159 to 187 atoms): 13 to 14 s each on one H200.", "ωB97M-V single point in our DFT code, with a search for lower electronic states, 2 runs (159 to 187 atoms): 23 to 31 s each on one H200.", "rev-vdW-DF2 single point of a molecule in our DFT code, with a search for lower electronic states (38 atoms): 20 s on 16 vCPUs (AMD EPYC).", "RPBE single point of a molecule in our DFT code, with a search for lower electronic states (38 atoms): 19 s on 16 vCPUs (AMD EPYC).", "HSE06-D3(BJ) single point of a molecule in our DFT code, with a search for lower electronic states (38 atoms): 11 s on one H200.", "ωB97M-V single point of a molecule in our DFT code, with a search for lower electronic states (38 atoms): 24 s on one H200.", "rev-vdW-DF2 single point of a molecule in our DFT code, with a search for lower electronic states (10 atoms): 18 s on 8 vCPUs (AMD EPYC).", "RPBE single point of a molecule in our DFT code, with a search for lower electronic states (10 atoms): 11 s on 8 vCPUs (AMD EPYC).", "HSE06-D3(BJ) single point of a molecule in our DFT code, with a search for lower electronic states (10 atoms): 23 s on 8 vCPUs (AMD EPYC).", "ωB97M-V single point of a molecule in our DFT code, with a search for lower electronic states (10 atoms): 56 s on 8 vCPUs (AMD EPYC).", "rev-vdW-DF2 single points on 4 structures in our DFT code, with a search for lower electronic states (197 atoms): 304 s on 16 vCPUs (AMD EPYC).", "RPBE single points on 4 structures in our DFT code, with a search for lower electronic states (197 atoms): 169 s on 16 vCPUs (AMD EPYC).", "HSE06-D3(BJ) single points on 4 structures in our DFT code, with a search for lower electronic states (197 atoms): 56 s on one H200.", "ωB97M-V single points on 4 structures in our DFT code, with a search for lower electronic states (197 atoms): 107 s on one H100.", "r²SCAN+rVV10 force constants by finite differences in our DFT code, 6 runs (38 to 197 atoms): 341 to 1,503 s each on 16 vCPUs (AMD EPYC).", "r²SCAN+rVV10 force constants by finite differences in our DFT code (10 atoms): 192 s on 8 vCPUs (AMD EPYC)."]}